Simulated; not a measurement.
{"fragment": "Ti(CH3CH(CH3)O)(CH3C(CH3)O)", "formula": "TiC6H13O2", "face": "Al₃Ti(110)", "about": "Part of a network of reactions for the thermal atomic layer deposition of Al3Ti on itself. The slab was cut from the crystal at rev-vdW-DF2's lattice (a = 3.833, c = 8.610 Å), and is 8.1 Å thick, with its lowest 57% of atoms held and Al outermost. In rev-vdW-DF2 it had the lowest surface energy of 23 endings of 9 low-index faces that aren't polar, each in its smallest cell, at chemical potentials midway between those of the film's equilibria with its two neighbouring solids. In rev-vdW-DF2's tests of this slab with Cl, CO and an adatom, a finer k-mesh than the energies' moved an energy of adsorption by up to 0.03 eV (1.9%), a wider cell (where the site was the same) by 0.007 eV (0.5%), and more held layers by 0.07 eV (4.5%), where the percentages are of those energies' mean size.", "method": "Plane-wave PAW DFT. rev-vdW-DF2 made the structures and vibrations, from starts that learned potentials proposed, and r²SCAN+rVV10, optB88-vdW and RPBE are single points on those structures. optB88-vdW is close kin to rev-vdW-DF2, so their agreement shows little, and RPBE has no dispersion, so it binds large fragments too weakly. A star marks what is adsorbed. Each fragment is alone in its cell on a clean face, where a film that grows is crowded and rough. Energies are electronic, with no zero-point energy unless they say so. The slab is Al66Ti18, with its lowest 48 atoms held, in a cell of 1.40 nm² by 25 Å, with a dipole correction. Its k-mesh is 2×2 shifted for structures and 3×3 shifted for energies, which are extrapolated from a Gaussian smearing of 0.2 eV. Each energy had a search for lower electronic states. rev-vdW-DF2's also tested for a magnet, and the other methods have spin only where it found one. Free molecules and solids were relaxed in rev-vdW-DF2 too, in cells and meshes of their own, and each method has one cutoff for them and the slab. Atoms count as bonded within 1.22 times the sum of their covalent radii plus 0.1 Å, and hollows of different stacking aren't told apart. Wavenumbers are with the slab held still, so by the reduced mass the stretch of a bond to one of its atoms is too low, by up to about half where that atom is much the lighter.", "search": "The learned potential PET-MAD relaxed 112 starts, which were made by docking it at random sites. It then tried 96 changes to the lowest. Another learned potential relaxed 144 more starts. DFT relaxed 5 of the proposed structures.", "known_errors": ["Against 9 binding energies of H, O and small molecules on Ru, Rh and Ir, derived from measurements, the mean absolute error was 0.33 eV (29% of the mean size) in rev-vdW-DF2, 0.49 (43%) in r²SCAN+rVV10, 0.33 (29%) in optB88-vdW and 0.29 (25%) in RPBE. In rev-vdW-DF2, all of them were too strong. RPBE's error is mostly that of NH₃ and two alkanes, which it binds too weakly or not at all. In rev-vdW-DF2, 7 differences between them of over 0.2 eV (0.61 on average) were 25% off, and 100% had the right sign. So rev-vdW-DF2 missed our pass mark (0.2 eV and 25%, with differences under 50% off and 85% right in sign). Trends between faces are barely tested. No measured case had a halogen, a precursor or a large ligand, or was on Mo or a compound.", "In all 26 whole reactions that were checked against tabulated enthalpies (of metal halides, carbonyls and RuO₄), all four methods put the way from the gaseous precursor to the film too far uphill, by a mean 1.6 to 1.9 eV a molecule (47% to 57% of the mean size). Their spread doesn't show this error, and how it's shared among the steps is unknown.", "A random 75 early fragments were searched again, about three times as hard and from another seed. In rev-vdW-DF2 that found a state over 0.1 eV lower (3% of a mean formation energy) in 6 of them, by at most 0.8 eV. The larger ones among them had had about 50 to 65 starts on PET-MAD, where later ones have 112."], "formation_energy_eV": {"reaction": "Ti(solid) + 6 CH4(g) + 2 H2O(g) → Ti(CH3CH(CH3)O)(CH3C(CH3)O)* + 7.5 H2(g)", "rev-vdW-DF2": 1.33, "r²SCAN+rVV10": 1.61, "optB88-vdW": 1.01, "RPBE": 3.69, "range": "2.68 eV, 140% of their mean size (0.60 eV without RPBE)", "signs": "agree"}, "in_rev-vdW-DF2": {"bonded": "Ti to 4 Al and 1 Ti; O to 1 Al (×2); C to 1 Al", "bonds_to_the_slab_Å": {"Ti1–Ti(s)": [2.63], "Ti1–Al(s)": [2.73, 2.79, 2.89, 2.9], "O12–Al(s)": [1.92], "C17–Al(s)": [2.13], "O22–Al(s)": [1.92]}, "own_bonds_Å": {"C2–C6": 1.52, "C6–C8": 1.52, "Ti1–O12": 1.99, "C6–O12": 1.45, "C13–C17": 1.52, "C17–C18": 1.51, "Ti1–O22": 1.96, "C17–O22": 1.5}, "bader_charge_e": -1.21, "bader_charges_e": {"Ti1": 1.08, "C2": 0.02, "C6": 0.47, "C8": 0.01, "O12": -1.33, "C13": 0.02, "C17": -0.15, "C18": 0.02, "O22": -1.3}, "work_function_eV": {"clean": 4.3, "with_it": 3.62}, "d_band_centre_of_the_bonded_atoms_when_clean_eV": 1.23, "moment_of_the_cell_μB": 0.38, "largest_move_of_a_slab_atom_Å": 0.24, "poses_and_their_eV_above_it_on_the_structures_mesh": [["Ti to 4 Al and 1 Ti; O to 1 Al (×2); C to 1 Al", 0.0], ["Ti to 4 Al and 1 Ti; O to 1 Al (×2); C to 1 Al", 0.11], ["Ti to 4 Al and 1 Ti; O to 1 Al; C to 1 Al", 0.16], ["Ti to 4 Al and 1 Ti; O to 1 Al (×2)", 0.21]], "structure_Å": "Ti1 0.00 0.00 1.25; C2 -1.91 -2.87 3.66; H3 -0.85 -3.03 3.93; H4 -2.20 -3.63 2.92; H5 -2.53 -3.02 4.56; C6 -2.11 -1.47 3.10; H7 -3.17 -1.34 2.80; C8 -1.71 -0.37 4.07; H9 -0.65 -0.47 4.36; H10 -1.86 0.62 3.61; H11 -2.32 -0.41 4.98; O12 -1.33 -1.33 1.89; C13 2.75 2.91 2.90; H14 3.78 3.19 3.19; H15 2.32 3.77 2.36; H16 2.16 2.76 3.83; C17 2.76 1.65 2.05; C18 3.28 0.46 2.84; H19 3.26 -0.46 2.24; H20 4.33 0.63 3.14; H21 2.68 0.30 3.75; O22 1.34 1.36 1.70; Ti(s) -0.27 -0.06 -1.36; Al(s) 1.06 2.18 -0.01; Al(s) -1.64 -2.13 0.16; Al(s) -1.66 2.05 0.04; Al(s) 1.15 -2.21 -0.02; Al(s) 3.79 2.00 0.22"}, "doubts": ["Some of these results are doubtful; see the notes after them."], "notes_on_the_results": {"doubts": ["It has a moment in r²SCAN+rVV10 that differs from rev-vdW-DF2's by over 2 μB, so that energy may include the slab's own magnetism.", "It had the program's warning on its electronic state: unconfirmed state."]}, "run_times": ["a search for a fragment's poses with the learned potential PET-MAD (106 atoms): 799 s on 16 vCPUs (AMD EPYC).", "relaxations with a learned potential, and not DFT (106 atoms): 42 s on one shared H100.", "rev-vdW-DF2 relaxation of a slab, 6 runs (84 to 106 atoms): 22 to 959 s each on 16 vCPUs (AMD EPYC, Intel Xeon).", "rev-vdW-DF2 single point on a slab, with a search for lower electronic states, 2 runs (84 atoms): 16 to 228 s each on 16 vCPUs (AMD EPYC).", "r²SCAN+rVV10 single point on a slab, with a search for lower electronic states (84 atoms): 87 s on 16 vCPUs (AMD EPYC).", "optB88-vdW single point on a slab, with a search for lower electronic states (84 atoms): 23 s on 16 vCPUs (AMD EPYC).", "RPBE single point on a slab, with a search for lower electronic states (84 atoms): 21 s on 16 vCPUs (AMD EPYC).", "rev-vdW-DF2 single point on a slab, with a search for lower electronic states (106 atoms): 167 s on 32 vCPUs (AMD EPYC).", "rev-vdW-DF2 force constants of an adsorbate by finite differences in the DFT code, 4 runs (106 atoms): 712 to 1,074 s each on 16 vCPUs (AMD EPYC, Intel Xeon).", "r²SCAN+rVV10 single point on a slab, with a search for lower electronic states (106 atoms): 548 s on 32 vCPUs (AMD EPYC).", "optB88-vdW single point on a slab, with a search for lower electronic states (106 atoms): 96 s on 32 vCPUs (AMD EPYC).", "RPBE single point on a slab, with a search for lower electronic states (106 atoms): 91 s on 32 vCPUs (AMD EPYC)."]}